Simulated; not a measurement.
{"material": "amorphous Ga₀.₇Si₀.₃O₁.₆₅ on GaN", "family": "amorphous insulators on GaN and silicon carbide", "design": {"channel": "GaN", "host": "Ga", "guest": "Si", "share": 0.3, "nitrogen": 0}, "what": "one periodic stack of amorphous Ga₀.₇Si₀.₃O₁.₆₅ and GaN(0001), with two interfaces", "formula": "Ga154H18N120O88Si14", "method": "Quenched from the melt with the learned potential PET-MAD, and partly relaxed in r²SCAN with the channel's inner planes held. The barriers use this stack's line-up, HSE06 edges for the channel, and dielectric-dependent PBE0 edges for the vibrating glass. The channel is two mirrored halves, whose backs are capped with hydrogen and face each other across a gap.", "check_against_measurements": {"summary": "Barriers for holes were compared with 18 photoemission values from three groups, mostly of simple oxides on GaN. A change of insulator within one group's values was 0.63 eV off, against 1.03 eV for predicting no change, but among the metal oxides alone it was hardly better than predicting no change. Barriers for electrons failed the same check (1.6 eV off, no better than no change), and oxynitrides, the interface's own dipole and the other properties are unchecked.", "properties": {"barrier for holes": {"bar": "missed, with an error in a change of 0.63 eV, where 0.5 was allowed and predicting no change gives 1.03", "least_change_taken_as_resolved": "0.65 eV"}}, "failed": {"barrier for electrons": "an error in a change of 1.63 eV, against a bar of 0.50 and 1.60 for predicting no change"}}, "known_limit": "Against 12 measured cases on GaN and SiC, ten of this method's conduction edges were within about 0.8 eV, as often high as low. MgO's was about 3 eV too low, and that of an oxide of Al and Ti 1.5 eV too high. So a change in the barrier for electrons between insulators was no better than predicting none.", "caveats": ["By our own rule, a cell is partly crystallised if its cations' strongest Bragg peak is over half a perfect crystal's. Glassy ones have 0.15 to 0.4 of it, and some lie between.", "The hybrid's gaps of these glasses can miss those of real films by about 2 eV either way. Silica's is 9.9 eV against a measured 8.9 (Afanas'ev and Stesmans, 2000), and MgO's barriers on GaN are 2.3 eV for holes and 0.1 for electrons, against a measured 1.2 and 2.8 (Supardan and colleagues, 2019)."], "against_photoemission": "This very pair wasn't compared. In the check's Ga₂O₃ on GaN, the insulator's conduction edge over the channel's valence edge is 0.38 eV below one group's measured value, and the barrier for holes is within 0.1 eV of one group's measured value. This design may miss by another amount.", "quench_ps": 14.1, "partly_crystallised": false, "strongest_bragg_peak_of_the_cations": 0.231, "barriers_ev": {"electrons": 2.158, "holes": 0.72}, "r2scan_gap_at_one_k_point_ev": 1.522, "largest_force_left_ev_angstrom": 0.107, "structure_from_learned_potential": {"lattice_angstrom": [[9.567, 5.524, 0.0], [-9.567, 5.524, 0.0], [0.0, 0.0, 49.023]], "sites_fractional": [["Ga", 0.0043, 0.504, 0.5696], ["Ga", 0.1699, 0.835, 0.5703], ["Ga", 0.0074, 0.0019, 0.5718], ["Ga", 0.1686, 0.3356, 0.5713], ["Ga", 0.3379, 0.6684, 0.5723], ["Ga", 0.3319, 0.17, 0.5757], ["Ga", 0.5067, 0.498, 0.5714], ["Ga", 0.6695, 0.834, 0.5725], ["Ga", 0.4989, 0.0, 0.5728], ["Ga", 0.6644, 0.3267, 0.5726], ["Ga", 0.836, 0.6699, 0.5714], ["Ga", 0.8396, 0.1744, 0.5721], ["N", 0.1713, 0.6679, 0.5579], ["N", 0.3338, 0.0066, 0.5597], ["N", 0.1693, 0.1699, 0.5593], ["N", 0.3388, 0.5016, 0.5599], ["N", 0.5048, 0.835, 0.5592], ["N", 0.4995, 0.3284, 0.5595], ["N", 0.6697, 0.6684, 0.5587], ["N", 0.8381, 0.0047, 0.5612], ["N", 0.6694, 0.1619, 0.559], ["N", 0.832, 0.4983, 0.5601], ["N", 0.0035, 0.8347, 0.558], ["N", 0.0018, 0.3364, 0.5581], ["Ga", 0.1679, 0.6671, 0.5186], ["Ga", 0.3338, 0.0021, 0.5198], ["Ga", 0.1679, 0.1669, 0.5195], ["Ga", 0.3343, 0.5007, 0.5196], ["Ga", 0.5008, 0.8338, 0.5196], ["Ga", 0.4991, 0.3316, 0.5197], ["Ga", 0.6669, 0.6669, 0.5191], ["Ga", 0.8338, 0.0006, 0.5199], ["Ga", 0.6668, 0.1655, 0.5194], ["Ga", 0.8323, 0.4994, 0.5195], ["Ga", 0.0006, 0.8336, 0.5188], ["Ga", 1.0, 0.3332, 0.5186], ["N", 0.0, 0.5, 0.5063], ["N", 0.1667, 0.8333, 0.5063], ["N", 0.0, 0.0, 0.5063], ["N", 0.1667, 0.3333, 0.5063], ["N", 0.3333, 0.6667, 0.5063], ["N", 0.3333, 0.1667, 0.5063], ["N", 0.5, 0.5, 0.5063], ["N", 0.6667, 0.8333, 0.5063], ["N", 0.5, 0.0, 0.5063], ["N", 0.6667, 0.3333, 0.5063], ["N", 0.8333, 0.6667, 0.5063], ["N", 0.8333, 0.1667, 0.5063], ["Ga", 0.0, 0.5, 0.4664], ["Ga", 0.1667, 0.8333, 0.4664], ["Ga", 0.0, 0.0, 0.4664], ["Ga", 0.1667, 0.3333, 0.4664], ["Ga", 0.3333, 0.6667, 0.4664], ["Ga", 0.3333, 0.1667, 0.4664], ["Ga", 0.5, 0.5, 0.4664], ["Ga", 0.6667, 0.8333, 0.4664], ["Ga", 0.5, 0.0, 0.4664], ["Ga", 0.6667, 0.3333, 0.4664], ["Ga", 0.8333, 0.6667, 0.4664], ["Ga", 0.8333, 0.1667, 0.4664], ["N", 0.1667, 0.6667, 0.4533], ["N", 0.3333, 1.0, 0.4533], ["N", 0.1667, 0.1667, 0.4533], ["N", 0.3333, 0.5, 0.4533], ["N", 0.5, 0.8333, 0.4533], ["N", 0.5, 0.3333, 0.4533], ["N", 0.6667, 0.6667, 0.4533], ["N", 0.8333, 1.0, 0.4533], ["N", 0.6667, 0.1667, 0.4533], ["N", 0.8333, 0.5, 0.4533], ["N", 0.0, 0.8333, 0.4533], ["N", 1.0, 0.3333, 0.4533], ["Ga", 0.1667, 0.6667, 0.4134], ["Ga", 0.3333, 1.0, 0.4134], ["Ga", 0.1667, 0.1667, 0.4134], ["Ga", 0.3333, 0.5, 0.4134], ["Ga", 0.5, 0.8333, 0.4134], ["Ga", 0.5, 0.3333, 0.4134], ["Ga", 0.6667, 0.6667, 0.4134], ["Ga", 0.8333, 1.0, 0.4134], ["Ga", 0.6667, 0.1667, 0.4134], ["Ga", 0.8333, 0.5, 0.4134], ["Ga", 0.0, 0.8333, 0.4134], ["Ga", 1.0, 0.3333, 0.4134], ["N", 0.0, 0.5, 0.4003], ["N", 0.1667, 0.8333, 0.4003], ["N", 0.0, 0.0, 0.4003], ["N", 0.1667, 0.3333, 0.4003], ["N", 0.3333, 0.6667, 0.4003], ["N", 0.3333, 0.1667, 0.4003], ["N", 0.5, 0.5, 0.4003], ["N", 0.6667, 0.8333, 0.4003], ["N", 0.5, 0.0, 0.4003], ["N", 0.6667, 0.3333, 0.4003], ["N", 0.8333, 0.6667, 0.4003], ["N", 0.8333, 0.1667, 0.4003], ["Ga", 0.0, 0.5, 0.3604], ["Ga", 0.1667, 0.8333, 0.3604], ["Ga", 0.0, 0.0, 0.3604], ["Ga", 0.1667, 0.3333, 0.3604], ["Ga", 0.3333, 0.6667, 0.3604], ["Ga", 0.3333, 0.1667, 0.3604], ["Ga", 0.5, 0.5, 0.3604], ["Ga", 0.6667, 0.8333, 0.3604], ["Ga", 0.5, 0.0, 0.3604], ["Ga", 0.6667, 0.3333, 0.3604], ["Ga", 0.8333, 0.6667, 0.3604], ["Ga", 0.8333, 0.1667, 0.3604], ["N", 0.1667, 0.6667, 0.3474], ["N", 0.3333, 1.0, 0.3474], ["N", 0.1667, 0.1667, 0.3474], ["N", 0.3333, 0.5, 0.3474], ["N", 0.5, 0.8333, 0.3474], ["N", 0.5, 0.3333, 0.3474], ["N", 0.6667, 0.6667, 0.3474], ["N", 0.8333, 1.0, 0.3474], ["N", 0.6667, 0.1667, 0.3474], ["N", 0.8333, 0.5, 0.3474], ["N", 0.0, 0.8333, 0.3474], ["N", 1.0, 0.3333, 0.3474], ["H", 0.3333, 1.0, 0.3266], ["H", 0.1667, 0.1667, 0.3266], ["H", 0.3333, 0.5, 0.3266], ["H", 0.5, 0.8333, 0.3266], ["H", 0.6667, 0.6667, 0.3266], ["H", 0.6667, 0.1667, 0.3266], ["H", 0.8333, 0.5, 0.3266], ["H", 0.0, 0.8333, 0.3266], ["H", 1.0, 0.3333, 0.3266], ["Ga", 0.997, 0.4985, 0.0062], ["Ga", 0.1645, 0.8374, 0.998], ["Ga", 0.9922, 0.9907, 0.0001], ["Ga", 0.1649, 0.3272, 0.9996], ["Ga", 0.3355, 0.6702, 0.9985], ["Ga", 0.3314, 0.1631, 0.999], ["Ga", 0.4918, 0.4976, 0.0011], ["Ga", 0.6624, 0.8303, 0.0007], ["Ga", 0.5017, 0.9972, 0.0011], ["Ga", 0.6634, 0.3292, 0.9996], ["Ga", 0.8246, 0.6608, 0.0008], ["Ga", 0.8272, 0.1635, 0.9998], ["N", 0.1646, 0.6685, 0.0113], ["N", 0.3342, 0.9985, 0.0124], ["N", 0.1622, 0.1584, 0.0128], ["N", 0.3244, 0.4986, 0.0128], ["N", 0.4975, 0.8313, 0.0146], ["N", 0.4965, 0.3308, 0.0127], ["N", 0.66, 0.6625, 0.0139], ["N", 0.8299, 0.9991, 0.0133], ["N", 0.6651, 0.1651, 0.0139], ["N", 0.8296, 0.4971, 0.0136], ["N", 0.9939, 0.8266, 0.013], ["N", 0.9978, 0.3305, 0.0125], ["Ga", 0.1688, 0.6693, 0.0528], ["Ga", 0.3339, 0.0003, 0.0525], ["Ga", 0.1664, 0.1651, 0.0527], ["Ga", 0.3322, 0.5003, 0.0527], ["Ga", 0.5001, 0.8333, 0.0534], ["Ga", 0.4993, 0.3326, 0.0526], ["Ga", 0.6656, 0.6665, 0.0533], ["Ga", 0.8328, 0.9997, 0.0529], ["Ga", 0.6666, 0.1664, 0.0532], ["Ga", 0.8313, 0.4997, 0.0538], ["Ga", 0.9995, 0.8327, 0.0527], ["Ga", 0.9999, 0.3312, 0.0534], ["N", 0.0, 0.5, 0.066], ["N", 0.1667, 0.8333, 0.066], ["N", 0.0, 0.0, 0.066], ["N", 0.1667, 0.3333, 0.066], ["N", 0.3333, 0.6667, 0.066], ["N", 0.3333, 0.1667, 0.066], ["N", 0.5, 0.5, 0.066], ["N", 0.6667, 0.8333, 0.066], ["N", 0.5, 0.0, 0.066], ["N", 0.6667, 0.3333, 0.066], ["N", 0.8333, 0.6667, 0.066], ["N", 0.8333, 0.1667, 0.066], ["Ga", 0.0, 0.5, 0.106], ["Ga", 0.1667, 0.8333, 0.106], ["Ga", 0.0, 0.0, 0.106], ["Ga", 0.1667, 0.3333, 0.106], ["Ga", 0.3333, 0.6667, 0.106], ["Ga", 0.3333, 0.1667, 0.106], ["Ga", 0.5, 0.5, 0.106], ["Ga", 0.6667, 0.8333, 0.106], ["Ga", 0.5, 0.0, 0.106], ["Ga", 0.6667, 0.3333, 0.106], ["Ga", 0.8333, 0.6667, 0.106], ["Ga", 0.8333, 0.1667, 0.106], ["N", 0.1667, 0.6667, 0.119], ["N", 0.3333, 1.0, 0.119], ["N", 0.1667, 0.1667, 0.119], ["N", 0.3333, 0.5, 0.119], ["N", 0.5, 0.8333, 0.119], ["N", 0.5, 0.3333, 0.119], ["N", 0.6667, 0.6667, 0.119], ["N", 0.8333, 1.0, 0.119], ["N", 0.6667, 0.1667, 0.119], ["N", 0.8333, 0.5, 0.119], ["N", 0.0, 0.8333, 0.119], ["N", 1.0, 0.3333, 0.119], ["Ga", 0.1667, 0.6667, 0.1589], ["Ga", 0.3333, 1.0, 0.1589], ["Ga", 0.1667, 0.1667, 0.1589], ["Ga", 0.3333, 0.5, 0.1589], ["Ga", 0.5, 0.8333, 0.1589], ["Ga", 0.5, 0.3333, 0.1589], ["Ga", 0.6667, 0.6667, 0.1589], ["Ga", 0.8333, 1.0, 0.1589], ["Ga", 0.6667, 0.1667, 0.1589], ["Ga", 0.8333, 0.5, 0.1589], ["Ga", 0.0, 0.8333, 0.1589], ["Ga", 1.0, 0.3333, 0.1589], ["N", 0.0, 0.5, 0.172], ["N", 0.1667, 0.8333, 0.172], ["N", 0.0, 0.0, 0.172], ["N", 0.1667, 0.3333, 0.172], ["N", 0.3333, 0.6667, 0.172], ["N", 0.3333, 0.1667, 0.172], ["N", 0.5, 0.5, 0.172], ["N", 0.6667, 0.8333, 0.172], ["N", 0.5, 0.0, 0.172], ["N", 0.6667, 0.3333, 0.172], ["N", 0.8333, 0.6667, 0.172], ["N", 0.8333, 0.1667, 0.172], ["Ga", 0.0, 0.5, 0.2119], ["Ga", 0.1667, 0.8333, 0.2119], ["Ga", 0.0, 0.0, 0.2119], ["Ga", 0.1667, 0.3333, 0.2119], ["Ga", 0.3333, 0.6667, 0.2119], ["Ga", 0.3333, 0.1667, 0.2119], ["Ga", 0.5, 0.5, 0.2119], ["Ga", 0.6667, 0.8333, 0.2119], ["Ga", 0.5, 0.0, 0.2119], ["Ga", 0.6667, 0.3333, 0.2119], ["Ga", 0.8333, 0.6667, 0.2119], ["Ga", 0.8333, 0.1667, 0.2119], ["N", 0.1667, 0.6667, 0.225], ["N", 0.3333, 1.0, 0.225], ["N", 0.1667, 0.1667, 0.225], ["N", 0.3333, 0.5, 0.225], ["N", 0.5, 0.8333, 0.225], ["N", 0.5, 0.3333, 0.225], ["N", 0.6667, 0.6667, 0.225], ["N", 0.8333, 1.0, 0.225], ["N", 0.6667, 0.1667, 0.225], ["N", 0.8333, 0.5, 0.225], ["N", 0.0, 0.8333, 0.225], ["N", 1.0, 0.3333, 0.225], ["H", 0.3333, 1.0, 0.2458], ["H", 0.1667, 0.1667, 0.2458], ["H", 0.3333, 0.5, 0.2458], ["H", 0.5, 0.8333, 0.2458], ["H", 0.6667, 0.6667, 0.2458], ["H", 0.6667, 0.1667, 0.2458], ["H", 0.8333, 0.5, 0.2458], ["H", 0.0, 0.8333, 0.2458], ["H", 1.0, 0.3333, 0.2458], ["O", 0.6995, 0.8908, 0.8179], ["O", 0.7405, 0.4892, 0.8866], ["O", 0.727, 0.5336, 0.6915], ["Si", 0.2452, 0.0088, 0.941], ["O", 0.1467, 0.9616, 0.7365], ["O", 0.3123, 0.2362, 0.719], ["O", 0.0252, 0.4596, 0.7855], ["Ga", 0.5709, 0.6497, 0.6292], ["O", 0.4938, 0.9289, 0.7967], ["Si", 0.6095, 0.3531, 0.7684], ["O", 0.053, 0.3403, 0.8796], ["Ga", 0.8727, 0.8079, 0.9413], ["Ga", 0.1317, 0.783, 0.8448], ["O", 0.8941, 0.2187, 0.8308], ["O", 0.4772, 0.7321, 0.7404], ["O", 0.1397, 0.3422, 0.6078], ["Ga", 0.2828, 0.1392, 0.8555], ["O", 0.6242, 0.1872, 0.9104], ["O", 0.7318, 0.6238, 0.8344], ["Ga", 0.862, 0.3342, 0.8072], ["O", 0.8697, 0.6962, 0.6084], ["Ga", 0.683, 0.366, 0.6777], ["Ga", 0.3375, 0.1768, 0.6847], ["O", 0.2923, 0.8436, 0.752], ["O", 0.3042, 0.6384, 0.7906], ["O", 0.5713, 0.0367, 0.7492], ["Ga", 0.3528, 0.3757, 0.7554], ["O", 0.5433, 0.4932, 0.6083], ["Ga", 0.622, 0.5518, 0.9419], ["Si", 0.1911, 0.4776, 0.7844], ["O", 0.9486, 0.0053, 0.655], ["O", 0.4038, 0.0577, 0.6995], ["O", 0.4907, 0.9593, 0.867], ["O", 0.9892, 0.1408, 0.913], ["O", 0.6611, 0.0883, 0.6446], ["O", 0.5148, 0.427, 0.7722], ["Ga", 0.4182, 0.353, 0.6352], ["Si", 0.479, 0.7135, 0.7082], ["Ga", 0.9831, 0.1475, 0.9486], ["Si", 0.1689, 0.1166, 0.7351], ["Ga", 0.8879, 0.2061, 0.8673], ["O", 0.4629, 0.4877, 0.964], ["O", 0.6103, 0.6906, 0.7008], ["O", 0.1856, 0.3663, 0.8059], ["O", 0.7739, 0.4436, 0.7777], ["Ga", 0.135, 0.103, 0.6389], ["O", 0.9776, 0.8007, 0.9127], ["Ga", 0.163, 0.1911, 0.8027], ["Ga", 0.5538, 0.1454, 0.7241], ["O", 0.945, 0.9719, 0.9625], ["Ga", 0.0487, 0.9608, 0.8891], ["O", 0.4176, 0.5201, 0.6471], ["O", 0.9891, 0.048, 0.7999], ["O", 0.8128, 0.4235, 0.8319], ["O", 0.756, 0.1548, 0.7891], ["O", 0.9619, 0.6631, 0.8611], ["Ga", 0.829, 0.6772, 0.8893], ["Si", 0.0359, 0.3815, 0.6234], ["Ga", 0.6712, 0.0537, 0.6801], ["O", 0.5481, 0.7595, 0.8575], ["O", 0.3282, 0.1602, 0.9605], ["O", 0.2148, 0.1909, 0.7649], ["O", 0.1746, 0.8015, 0.608], ["Si", 0.3272, 0.821, 0.621], ["O", 0.7949, 0.3733, 0.6493], ["Ga", 0.0602, 0.8342, 0.6807], ["O", 0.0427, 0.11, 0.7183], ["Ga", 0.7226, 0.782, 0.8427], ["O", 0.682, 0.2142, 0.6957], ["O", 0.2977, 0.1798, 0.8208], ["O", 0.5452, 0.9998, 0.9633], ["Si", 0.7287, 0.2381, 0.6298], ["O", 0.3483, 0.9725, 0.9244], ["Ga", 0.004, 0.6624, 0.6241], ["O", 0.1545, 0.2871, 0.9628], ["O", 0.9801, 0.6785, 0.8113], ["Si", 0.1209, 0.258, 0.895], ["Ga", 0.333, 0.3236, 0.9417], ["Ga", 0.4568, 0.8413, 0.8352], ["O", 0.8728, 0.2481, 0.6132], ["O", 0.7944, 0.6474, 0.9637], ["O", 0.3336, 0.5832, 0.6961], ["O", 0.7118, 0.7003, 0.9187], ["O", 0.3437, 0.6898, 0.6097], ["O", 0.1752, 0.9448, 0.864], ["Ga", 0.4497, 0.0453, 0.894], ["Ga", 0.8604, 0.8511, 0.629], ["O", 0.8586, 0.8433, 0.8709], ["Si", 0.5886, 0.0813, 0.781], ["O", 0.2692, 0.7582, 0.8348], ["O", 0.4968, 0.2965, 0.6636], ["O", 0.5284, 0.856, 0.9184], ["O", 0.4385, 0.1935, 0.8775], ["Ga", 0.9577, 0.5887, 0.7782], ["O", 0.8913, 0.8133, 0.6963], ["O", 0.167, 0.0577, 0.9201], ["O", 0.8361, 0.1729, 0.9613], ["O", 0.021, 0.5126, 0.6091], ["O", 0.6361, 0.8175, 0.9638], ["O", 0.3617, 0.7268, 0.9629], ["O", 0.2451, 0.2707, 0.6612], ["O", 0.7699, 0.0463, 0.8813], ["O", 0.6343, 0.2585, 0.6073], ["O", 0.2626, 0.356, 0.9107], ["Ga", 0.3431, 0.878, 0.687], ["O", 0.1544, 0.8855, 0.9629], ["O", 0.7656, 0.002, 0.7004], ["O", 0.7232, 0.7139, 0.6537], ["O", 0.0119, 0.6905, 0.7482], ["O", 0.5928, 0.3131, 0.7364], ["O", 0.9748, 0.6962, 0.6574], ["O", 0.0196, 0.9883, 0.6091], ["O", 0.1884, 0.0128, 0.6671], ["Ga", 0.8404, 0.0583, 0.8087], ["O", 0.2985, 0.8127, 0.6528], ["Ga", 0.5914, 0.3348, 0.8972], ["Ga", 0.9196, 0.0016, 0.6929], ["Ga", 0.2585, 0.4562, 0.6685], ["Si", 0.7355, 0.6792, 0.6865], ["O", 0.4975, 0.8603, 0.6925], ["O", 0.1323, 0.1503, 0.8724], ["Ga", 0.4009, 0.7834, 0.7677], ["Si", 0.1552, 0.8196, 0.7378], ["O", 0.2342, 0.4434, 0.7542], ["O", 0.1669, 0.7909, 0.7042], ["Si", 0.5132, 0.841, 0.9506], ["O", 0.3041, 0.1953, 0.6132], ["O", 0.5504, 0.2042, 0.7858], ["O", 0.6868, 0.815, 0.6103], ["O", 0.6851, 0.3248, 0.9635], ["Ga", 0.6019, 0.8948, 0.8846], ["O", 0.5142, 0.3826, 0.9249], ["Ga", 0.6725, 0.1758, 0.946], ["O", 0.0874, 0.4167, 0.6543], ["O", 0.4482, 0.9634, 0.6083], ["Si", 0.8555, 0.5859, 0.8347]]}, "structure_after_r2scan": {"lattice_angstrom": [[9.567, 5.524, 0.0], [-9.567, 5.524, 0.0], [0.0, 0.0, 49.023]], "sites_fractional": [["Ga", 0.0023, 0.5038, 0.5697], ["Ga", 0.1671, 0.8346, 0.5698], ["Ga", 0.0042, 0.9999, 0.5727], ["Ga", 0.166, 0.3345, 0.5717], ["Ga", 0.3358, 0.6679, 0.5722], ["Ga", 0.3296, 0.1701, 0.5762], ["Ga", 0.5045, 0.4978, 0.5718], ["Ga", 0.6682, 0.8331, 0.5732], ["Ga", 0.4961, 0.9987, 0.5729], ["Ga", 0.662, 0.3268, 0.5724], ["Ga", 0.8318, 0.6669, 0.5705], ["Ga", 0.8367, 0.1734, 0.5723], ["N", 0.1693, 0.6673, 0.5577], ["N", 0.3317, 0.0065, 0.5597], ["N", 0.1664, 0.1686, 0.5596], ["N", 0.336, 0.5005, 0.56], ["N", 0.5034, 0.8345, 0.5593], ["N", 0.497, 0.3282, 0.5596], ["N", 0.6665, 0.6672, 0.5584], ["N", 0.8364, 0.0042, 0.5613], ["N", 0.6668, 0.1612, 0.5592], ["N", 0.8302, 0.4962, 0.5594], ["N", 0.0005, 0.8337, 0.5579], ["N", 0.9995, 0.3358, 0.5583], ["Ga", 0.1677, 0.667, 0.5186], ["Ga", 0.3336, 0.0024, 0.5199], ["Ga", 0.1674, 0.1666, 0.5199], ["Ga", 0.334, 0.5004, 0.5198], ["Ga", 0.5009, 0.8339, 0.5198], ["Ga", 0.4986, 0.3316, 0.5198], ["Ga", 0.6663, 0.6669, 0.5191], ["Ga", 0.8337, 0.0005, 0.5202], ["Ga", 0.6665, 0.1653, 0.5195], ["Ga", 0.8322, 0.4991, 0.5193], ["Ga", 0.0002, 0.8337, 0.5188], ["Ga", 0.9998, 0.3332, 0.5188], ["N", 0.0, 0.5, 0.5063], ["N", 0.1667, 0.8333, 0.5063], ["N", 0.0, 0.0, 0.5063], ["N", 0.1667, 0.3333, 0.5063], ["N", 0.3333, 0.6667, 0.5063], ["N", 0.3333, 0.1667, 0.5063], ["N", 0.5, 0.5, 0.5063], ["N", 0.6667, 0.8333, 0.5063], ["N", 0.5, 0.0, 0.5063], ["N", 0.6667, 0.3333, 0.5063], ["N", 0.8333, 0.6667, 0.5063], ["N", 0.8333, 0.1667, 0.5063], ["Ga", 0.0, 0.5, 0.4664], ["Ga", 0.1667, 0.8333, 0.4664], ["Ga", 0.0, 0.0, 0.4664], ["Ga", 0.1667, 0.3333, 0.4664], ["Ga", 0.3333, 0.6667, 0.4664], ["Ga", 0.3333, 0.1667, 0.4664], ["Ga", 0.5, 0.5, 0.4664], ["Ga", 0.6667, 0.8333, 0.4664], ["Ga", 0.5, 0.0, 0.4664], ["Ga", 0.6667, 0.3333, 0.4664], ["Ga", 0.8333, 0.6667, 0.4664], ["Ga", 0.8333, 0.1667, 0.4664], ["N", 0.1667, 0.6667, 0.4533], ["N", 0.3333, 1.0, 0.4533], ["N", 0.1667, 0.1667, 0.4533], ["N", 0.3333, 0.5, 0.4533], ["N", 0.5, 0.8333, 0.4533], ["N", 0.5, 0.3333, 0.4533], ["N", 0.6667, 0.6667, 0.4533], ["N", 0.8333, 1.0, 0.4533], ["N", 0.6667, 0.1667, 0.4533], ["N", 0.8333, 0.5, 0.4533], ["N", 0.0, 0.8333, 0.4533], ["N", 1.0, 0.3333, 0.4533], ["Ga", 0.1667, 0.6667, 0.4134], ["Ga", 0.3333, 1.0, 0.4134], ["Ga", 0.1667, 0.1667, 0.4134], ["Ga", 0.3333, 0.5, 0.4134], ["Ga", 0.5, 0.8333, 0.4134], ["Ga", 0.5, 0.3333, 0.4134], ["Ga", 0.6667, 0.6667, 0.4134], ["Ga", 0.8333, 1.0, 0.4134], ["Ga", 0.6667, 0.1667, 0.4134], ["Ga", 0.8333, 0.5, 0.4134], ["Ga", 0.0, 0.8333, 0.4134], ["Ga", 1.0, 0.3333, 0.4134], ["N", 0.0, 0.5, 0.4003], ["N", 0.1667, 0.8333, 0.4003], ["N", 0.0, 0.0, 0.4003], ["N", 0.1667, 0.3333, 0.4003], ["N", 0.3333, 0.6667, 0.4003], ["N", 0.3333, 0.1667, 0.4003], ["N", 0.5, 0.5, 0.4003], ["N", 0.6667, 0.8333, 0.4003], ["N", 0.5, 0.0, 0.4003], ["N", 0.6667, 0.3333, 0.4003], ["N", 0.8333, 0.6667, 0.4003], ["N", 0.8333, 0.1667, 0.4003], ["Ga", 0.0, 0.5, 0.3604], ["Ga", 0.1667, 0.8333, 0.3604], ["Ga", 0.0, 0.0, 0.3604], ["Ga", 0.1667, 0.3333, 0.3604], ["Ga", 0.3333, 0.6667, 0.3604], ["Ga", 0.3333, 0.1667, 0.3604], ["Ga", 0.5, 0.5, 0.3604], ["Ga", 0.6667, 0.8333, 0.3604], ["Ga", 0.5, 0.0, 0.3604], ["Ga", 0.6667, 0.3333, 0.3604], ["Ga", 0.8333, 0.6667, 0.3604], ["Ga", 0.8333, 0.1667, 0.3604], ["N", 0.1667, 0.6667, 0.3474], ["N", 0.3333, 1.0, 0.3474], ["N", 0.1667, 0.1667, 0.3474], ["N", 0.3333, 0.5, 0.3474], ["N", 0.5, 0.8333, 0.3474], ["N", 0.5, 0.3333, 0.3474], ["N", 0.6667, 0.6667, 0.3474], ["N", 0.8333, 1.0, 0.3474], ["N", 0.6667, 0.1667, 0.3474], ["N", 0.8333, 0.5, 0.3474], ["N", 0.0, 0.8333, 0.3474], ["N", 1.0, 0.3333, 0.3474], ["H", 0.3333, 1.0, 0.3266], ["H", 0.1667, 0.1667, 0.3266], ["H", 0.3333, 0.5, 0.3266], ["H", 0.5, 0.8333, 0.3266], ["H", 0.6667, 0.6667, 0.3266], ["H", 0.6667, 0.1667, 0.3266], ["H", 0.8333, 0.5, 0.3266], ["H", 0.0, 0.8333, 0.3266], ["H", 1.0, 0.3333, 0.3266], ["Ga", 0.9994, 0.5003, 0.0057], ["Ga", 0.1691, 0.8412, 0.9982], ["Ga", 0.9957, 0.9937, 0.9998], ["Ga", 0.1696, 0.3308, 0.9995], ["Ga", 0.3394, 0.6741, 0.9982], ["Ga", 0.3347, 0.1667, 0.9991], ["Ga", 0.4976, 0.5019, 0.0005], ["Ga", 0.6661, 0.833, 0.0009], ["Ga", 0.5058, 0.0014, 0.0016], ["Ga", 0.6673, 0.3317, 0.9996], ["Ga", 0.8296, 0.6644, 0.0007], ["Ga", 0.8312, 0.1655, 0.9995], ["N", 0.1678, 0.6709, 0.0111], ["N", 0.3379, 0.0023, 0.0127], ["N", 0.1654, 0.161, 0.0129], ["N", 0.3298, 0.5025, 0.0125], ["N", 0.5008, 0.8343, 0.0148], ["N", 0.5001, 0.3341, 0.0125], ["N", 0.6647, 0.6656, 0.0139], ["N", 0.8337, 0.0013, 0.0133], ["N", 0.67, 0.1684, 0.0142], ["N", 0.8329, 0.5, 0.0137], ["N", 0.9984, 0.8302, 0.013], ["N", 0.0018, 0.3332, 0.0125], ["Ga", 0.1691, 0.6695, 0.0526], ["Ga", 0.3343, 0.0009, 0.0525], ["Ga", 0.1665, 0.1652, 0.0526], ["Ga", 0.3329, 0.5008, 0.0524], ["Ga", 0.5004, 0.8336, 0.0535], ["Ga", 0.4997, 0.3331, 0.0524], ["Ga", 0.666, 0.6667, 0.0531], ["Ga", 0.8332, 0.0, 0.0528], ["Ga", 0.6672, 0.1668, 0.0532], ["Ga", 0.8316, 0.5, 0.0536], ["Ga", 0.9998, 0.8333, 0.0526], ["Ga", 0.0002, 0.3315, 0.0531], ["N", 0.0, 0.5, 0.066], ["N", 0.1667, 0.8333, 0.066], ["N", 0.0, 0.0, 0.066], ["N", 0.1667, 0.3333, 0.066], ["N", 0.3333, 0.6667, 0.066], ["N", 0.3333, 0.1667, 0.066], ["N", 0.5, 0.5, 0.066], ["N", 0.6667, 0.8333, 0.066], ["N", 0.5, 0.0, 0.066], ["N", 0.6667, 0.3333, 0.066], ["N", 0.8333, 0.6667, 0.066], ["N", 0.8333, 0.1667, 0.066], ["Ga", 0.0, 0.5, 0.106], ["Ga", 0.1667, 0.8333, 0.106], ["Ga", 0.0, 0.0, 0.106], ["Ga", 0.1667, 0.3333, 0.106], ["Ga", 0.3333, 0.6667, 0.106], ["Ga", 0.3333, 0.1667, 0.106], ["Ga", 0.5, 0.5, 0.106], ["Ga", 0.6667, 0.8333, 0.106], ["Ga", 0.5, 0.0, 0.106], ["Ga", 0.6667, 0.3333, 0.106], ["Ga", 0.8333, 0.6667, 0.106], ["Ga", 0.8333, 0.1667, 0.106], ["N", 0.1667, 0.6667, 0.119], ["N", 0.3333, 1.0, 0.119], ["N", 0.1667, 0.1667, 0.119], ["N", 0.3333, 0.5, 0.119], ["N", 0.5, 0.8333, 0.119], ["N", 0.5, 0.3333, 0.119], ["N", 0.6667, 0.6667, 0.119], ["N", 0.8333, 1.0, 0.119], ["N", 0.6667, 0.1667, 0.119], ["N", 0.8333, 0.5, 0.119], ["N", 0.0, 0.8333, 0.119], ["N", 1.0, 0.3333, 0.119], ["Ga", 0.1667, 0.6667, 0.1589], ["Ga", 0.3333, 1.0, 0.1589], ["Ga", 0.1667, 0.1667, 0.1589], ["Ga", 0.3333, 0.5, 0.1589], ["Ga", 0.5, 0.8333, 0.1589], ["Ga", 0.5, 0.3333, 0.1589], ["Ga", 0.6667, 0.6667, 0.1589], ["Ga", 0.8333, 1.0, 0.1589], ["Ga", 0.6667, 0.1667, 0.1589], ["Ga", 0.8333, 0.5, 0.1589], ["Ga", 0.0, 0.8333, 0.1589], ["Ga", 1.0, 0.3333, 0.1589], ["N", 0.0, 0.5, 0.172], ["N", 0.1667, 0.8333, 0.172], ["N", 0.0, 0.0, 0.172], ["N", 0.1667, 0.3333, 0.172], ["N", 0.3333, 0.6667, 0.172], ["N", 0.3333, 0.1667, 0.172], ["N", 0.5, 0.5, 0.172], ["N", 0.6667, 0.8333, 0.172], ["N", 0.5, 0.0, 0.172], ["N", 0.6667, 0.3333, 0.172], ["N", 0.8333, 0.6667, 0.172], ["N", 0.8333, 0.1667, 0.172], ["Ga", 0.0, 0.5, 0.2119], ["Ga", 0.1667, 0.8333, 0.2119], ["Ga", 0.0, 0.0, 0.2119], ["Ga", 0.1667, 0.3333, 0.2119], ["Ga", 0.3333, 0.6667, 0.2119], ["Ga", 0.3333, 0.1667, 0.2119], ["Ga", 0.5, 0.5, 0.2119], ["Ga", 0.6667, 0.8333, 0.2119], ["Ga", 0.5, 0.0, 0.2119], ["Ga", 0.6667, 0.3333, 0.2119], ["Ga", 0.8333, 0.6667, 0.2119], ["Ga", 0.8333, 0.1667, 0.2119], ["N", 0.1667, 0.6667, 0.225], ["N", 0.3333, 1.0, 0.225], ["N", 0.1667, 0.1667, 0.225], ["N", 0.3333, 0.5, 0.225], ["N", 0.5, 0.8333, 0.225], ["N", 0.5, 0.3333, 0.225], ["N", 0.6667, 0.6667, 0.225], ["N", 0.8333, 1.0, 0.225], ["N", 0.6667, 0.1667, 0.225], ["N", 0.8333, 0.5, 0.225], ["N", 0.0, 0.8333, 0.225], ["N", 1.0, 0.3333, 0.225], ["H", 0.3333, 1.0, 0.2458], ["H", 0.1667, 0.1667, 0.2458], ["H", 0.3333, 0.5, 0.2458], ["H", 0.5, 0.8333, 0.2458], ["H", 0.6667, 0.6667, 0.2458], ["H", 0.6667, 0.1667, 0.2458], ["H", 0.8333, 0.5, 0.2458], ["H", 0.0, 0.8333, 0.2458], ["H", 1.0, 0.3333, 0.2458], ["O", 0.6751, 0.89, 0.8221], ["O", 0.7716, 0.4976, 0.8895], ["O", 0.7289, 0.5395, 0.6912], ["Si", 0.2543, 0.019, 0.9414], ["O", 0.1212, 0.9452, 0.7331], ["O", 0.2947, 0.226, 0.7206], ["O", 0.9982, 0.4385, 0.782], ["Ga", 0.565, 0.6521, 0.6292], ["O", 0.4816, 0.9163, 0.7936], ["Si", 0.5863, 0.3371, 0.7673], ["O", 0.0796, 0.3482, 0.8745], ["Ga", 0.8973, 0.8135, 0.9405], ["Ga", 0.1781, 0.7898, 0.8512], ["O", 0.8657, 0.2209, 0.8306], ["O", 0.4593, 0.7278, 0.7405], ["O", 0.133, 0.341, 0.608], ["Ga", 0.3003, 0.149, 0.8554], ["O", 0.6395, 0.1935, 0.9104], ["O", 0.7544, 0.6453, 0.8371], ["Ga", 0.8358, 0.3318, 0.8053], ["O", 0.856, 0.6798, 0.6072], ["Ga", 0.6756, 0.3686, 0.6778], ["Ga", 0.3302, 0.1797, 0.6855], ["O", 0.2721, 0.8373, 0.7511], ["O", 0.2645, 0.6213, 0.7888], ["O", 0.5635, 0.0321, 0.746], ["Ga", 0.3283, 0.3524, 0.7553], ["O", 0.5353, 0.4933, 0.6087], ["Ga", 0.6379, 0.5639, 0.9407], ["Si", 0.1631, 0.4586, 0.7822], ["O", 0.9424, 0.0067, 0.6552], ["O", 0.3941, 0.0555, 0.6986], ["O", 0.5189, 0.9721, 0.8678], ["O", 0.0014, 0.1747, 0.9129], ["O", 0.6525, 0.0931, 0.6444], ["O", 0.4903, 0.4079, 0.7727], ["Ga", 0.4106, 0.3558, 0.6356], ["Si", 0.4647, 0.7105, 0.7084], ["Ga", 0.9968, 0.1542, 0.9482], ["Si", 0.1466, 0.1021, 0.7351], ["Ga", 0.906, 0.2172, 0.8658], ["O", 0.4773, 0.4975, 0.9633], ["O", 0.5958, 0.685, 0.7018], ["O", 0.158, 0.3483, 0.8042], ["O", 0.7512, 0.4211, 0.7769], ["Ga", 0.128, 0.1028, 0.6393], ["O", 0.0003, 0.7977, 0.9124], ["Ga", 0.1384, 0.1736, 0.8039], ["Ga", 0.5446, 0.1445, 0.7227], ["O", 0.9526, 0.9759, 0.9621], ["Ga", 0.0711, 0.9638, 0.8895], ["O", 0.4096, 0.5235, 0.6471], ["O", 0.96, 0.0336, 0.8065], ["O", 0.8157, 0.4393, 0.8308], ["O", 0.7364, 0.1456, 0.788], ["O", 0.9923, 0.6787, 0.8567], ["Ga", 0.8504, 0.6832, 0.8882], ["Si", 0.0295, 0.3807, 0.6236], ["Ga", 0.6576, 0.0521, 0.6796], ["O", 0.5737, 0.7593, 0.8645], ["O", 0.3389, 0.1695, 0.9606], ["O", 0.1864, 0.1655, 0.7659], ["O", 0.1685, 0.7988, 0.6071], ["Si", 0.3202, 0.8191, 0.6204], ["O", 0.7898, 0.38, 0.6491], ["Ga", 0.0508, 0.846, 0.6822], ["O", 0.0255, 0.1064, 0.7186], ["Ga", 0.7414, 0.7992, 0.8463], ["O", 0.6749, 0.2163, 0.6948], ["O", 0.281, 0.1686, 0.8206], ["O", 0.552, 0.0074, 0.9644], ["Si", 0.7235, 0.2431, 0.6298], ["O", 0.3585, 0.9899, 0.9237], ["Ga", 0.9974, 0.6622, 0.6236], ["O", 0.1666, 0.294, 0.963], ["O", 0.9683, 0.6779, 0.8038], ["Si", 0.1381, 0.27, 0.8941], ["Ga", 0.3496, 0.3356, 0.9411], ["Ga", 0.4935, 0.8442, 0.8381], ["O", 0.8666, 0.2502, 0.6134], ["O", 0.8077, 0.6549, 0.9636], ["O", 0.3199, 0.5811, 0.696], ["O", 0.7341, 0.7139, 0.9181], ["O", 0.3394, 0.6893, 0.6095], ["O", 0.2152, 0.9554, 0.8677], ["Ga", 0.4636, 0.0541, 0.8932], ["Ga", 0.867, 0.8372, 0.6314], ["O", 0.8911, 0.8562, 0.8717], ["Si", 0.571, 0.0665, 0.778], ["O", 0.3041, 0.7534, 0.8391], ["O", 0.4898, 0.3031, 0.6647], ["O", 0.5459, 0.8809, 0.9198], ["O", 0.4611, 0.2077, 0.8763], ["Ga", 0.9365, 0.5705, 0.774], ["O", 0.8781, 0.8146, 0.6971], ["O", 0.1614, 0.0598, 0.9225], ["O", 0.8447, 0.1746, 0.9614], ["O", 0.017, 0.5135, 0.6093], ["O", 0.6405, 0.8215, 0.9643], ["O", 0.3683, 0.7343, 0.9628], ["O", 0.2375, 0.2733, 0.6613], ["O", 0.8002, 0.0464, 0.8777], ["O", 0.6298, 0.2632, 0.6072], ["O", 0.2787, 0.3677, 0.9105], ["Ga", 0.3318, 0.8757, 0.686], ["O", 0.1656, 0.8936, 0.9632], ["O", 0.751, 0.0002, 0.7], ["O", 0.7109, 0.7128, 0.6546], ["O", 0.9912, 0.6697, 0.7434], ["O", 0.5752, 0.3098, 0.7348], ["O", 0.9736, 0.7525, 0.6514], ["O", 0.0173, 0.9821, 0.6097], ["O", 0.1833, 0.0196, 0.6681], ["Ga", 0.8152, 0.0595, 0.8099], ["O", 0.2854, 0.8079, 0.652], ["Ga", 0.6128, 0.3448, 0.897], ["Ga", 0.9057, 0.003, 0.6924], ["Ga", 0.2504, 0.4565, 0.6684], ["Si", 0.7233, 0.6794, 0.6873], ["O", 0.4847, 0.856, 0.6918], ["O", 0.1518, 0.1535, 0.8743], ["Ga", 0.3745, 0.7698, 0.7677], ["Si", 0.1353, 0.8051, 0.7356], ["O", 0.2159, 0.4258, 0.7531], ["O", 0.1525, 0.7824, 0.7018], ["Si", 0.5214, 0.8505, 0.9514], ["O", 0.2996, 0.1971, 0.6135], ["O", 0.5257, 0.1848, 0.7832], ["O", 0.6864, 0.8127, 0.6103], ["O", 0.6958, 0.3289, 0.9638], ["Ga", 0.6297, 0.9115, 0.8872], ["O", 0.5307, 0.3928, 0.9242], ["Ga", 0.6837, 0.1809, 0.946], ["O", 0.0786, 0.417, 0.6545], ["O", 0.4423, 0.9626, 0.6083], ["Si", 0.8763, 0.6062, 0.8311]]}, "definitions": "The barrier for holes is the channel's valence edge less the insulator's, and that for electrons is the insulator's conduction edge less the channel's. By our own rule, the glass's valence edge passes over one filled level for every 20 anions, which in oxides usually puts it 0.2 to 0.7 eV under the highest, and with nitrogen can put it further. Its conduction edge passes over up to as many empty levels that are spread over fewer than ten atoms.", "run_times": ["r²SCAN and HSE06 on the channel's crystal (4 atoms): 11 s on 16 vCPUs (Intel Xeon).", "melt, quench and vibrations of the glass with PET-MAD, 6 runs (122 atoms): 1,129 to 1,487 s each on 4 vCPUs (Intel Xeon).", "r²SCAN relaxation of the glass in the DFT code, 6 runs (122 atoms): 143 to 1,063 s each on 16 vCPUs (AMD EPYC, Intel Xeon).", "levels of the glass in the DFT code, once with HSE06 and twice with dielectric-dependent PBE0, 6 runs (122 atoms): 358 to 1,308 s each on 16 vCPUs (AMD EPYC, Intel Xeon).", "melt and quench of the insulator on the channel with PET-MAD, 10 runs (304 atoms): 1,395 to 2,077 s each on 16 vCPUs (AMD EPYC).", "r²SCAN relaxation of the stack in the DFT code, 10 runs (394 atoms): 307 to 1,203 s each on 16 vCPUs (AMD EPYC, Intel Xeon)."]}